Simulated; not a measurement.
{"formula": "NiCu7", "space_group": "Fm-3m", "property": "dilute substitutional solute", "of": {"solute": "Ga"}, "method": {"name": "r²SCAN supercell, relaxed in a fixed cell and corrected for its strain", "program": "dft", "known_error": "In pure non-magnetic metals, plain r²SCAN missed 22 measured heats of solution by 0.13 eV on average and up to 0.5, 32 changes of volume by 0.6 Å³ and up to 3.8, with transition metals' the worst, and 18 bindings with a vacancy by 0.07 eV and up to 0.2, and all three heats at saturation were 0.3 to 0.7 eV too high; no compound was checked."}, "notes": ["One atom of Ga took the place of one of Cu or Ni in a supercell of 64 atoms that repeats every 10.1 Å, and the atoms were relaxed in the fixed cell. Each of three unlike sites was calculated.", "An element's sites are numbered in the order in which the structure lists them."], "structure": {"cell": {"a": 7.119}, "sites": [["Ni", "4a", 0, 0, 0], ["Cu", "4b", 0.5, 0.5, 0.5], ["Cu", "24d", 0, 0.25, 0.25]], "relaxed_in": "r²SCAN", "starting_structure": "a calculated one from the Alexandria database"}, "values": {"replaces": "Cu", "site": ["Cu", "24d", 0, 0.25, 0.25], "heat_of_solution_from_its_element_eV": -0.71, "chemical_potential_of_the_replaced_atom_for_that_heat_from_its_element_eV": 0.0, "heat_of_solution_at_saturation_eV": 0.4, "change_of_volume_Å3_per_solute_atom": 2.5}, "ground_state": {"method": "r²SCAN", "program": "dft", "energy_above_hull_meV_per_atom": 6, "magnetic_order": "none"}, "notes_on_the_results": {"notes": ["Its heat of solution on Cu2 is −0.71 eV, counted from α-Ga (space group Cmce), so dissolving it gives off heat. That is for the growth of the host that favours the solute most, with a chemical potential, counted from the element at 0 K, of 0.00 eV for Cu, in equilibrium with elemental Cu. The heat would be −0.51 eV on Ni and −0.35 eV on Cu1, in the growth that favours each. At saturation the heat on Cu2 is 0.40 eV, with chemical potentials, counted from the elements at 0 K, of −1.11 eV for Ga and 0.00 eV for Cu, in equilibrium with elemental Cu, elemental Ni and solid Ni₃Ga from the Materials Project. The higher the heat at saturation, the less dissolves.", "With the Ga on Cu2, relaxing moves the nearest atoms: 2 Ni by 0.03 Å inwards; 10 Cu by 0.02 Å outwards. The Ga stays on the site, and as nearest neighbours has 2 Ni at 2.49 Å and 10 Cu at 2.54 Å. By the cell's stress and the host's bulk modulus, each atom of Ga would swell the crystal by 2.5 Å³, or 22% of a mean atom's volume. This state has no moments, and no run started with one on the solute.", "On Ni the Ga would change the volume by +4.0 Å³, and has 12 Cu at 2.55 Å. On Cu1 it would change the volume by +2.7 Å³, and has 12 Cu at 2.54 Å.", "No site between the atoms was calculated. Each cell was relaxed again after the Ga had been pushed 0.3 Å off its place, so that no symmetry could hold it. That gained no more than 0.02 eV. A lower form may still have been missed. Zero-point motion and the entropy of vibrations are left out."]}, "run_times": {"this_property": ["Choice of a supercell: 3 s on 16 vCPUs (AMD EPYC).", "r²SCAN single point (8 atoms, 12×12×12 k-mesh): 12 s on 4 vCPUs (Intel Xeon 6975P-C).", "r²SCAN single point, 2 runs (8 atoms, 12×12×12 k-mesh): 10 s each on 4 vCPUs (AMD EPYC).", "r²SCAN single point, 6 runs (64 atoms): from 29 s (3×3×3 k-mesh, spin-polarised) to 2.0 min (6×6×6 k-mesh) on 16 vCPUs (AMD EPYC), summing to 6.0 min.", "r²SCAN relaxation in a fixed cell, 9 runs (64 atoms, 3×3×3 k-mesh): from 20 s (3 steps) to 2.3 min (4 steps) on 16 vCPUs (AMD EPYC), summing to 8.9 min.", "Together these used 4.0 vCPU-hours.", "Its runs, timed or not, include those on the perfect crystal, but not any shared ones behind its elements' energies and its competing phases."]}}